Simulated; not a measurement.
{"formula": "Fe2Co3Si", "space_group": "Cmmm", "property": "relaxed structure and formation energy", "method": {"name": "r²SCAN", "program": "dft", "known_error": "On magnetic metals in our tests, it missed measured formation enthalpies by 0.08 eV per atom and volumes by 2% on average. Its competing phases and elements may have used one too. Put on one zero, their energies agreed within 0.13 meV per atom in nine of ten, but about one magnetic run in fifty ended in another state."}, "notes": ["A learned potential took the relaxation's first steps, and DFT finished it. No distortion of lower symmetry was looked for, except any that an order of spins or orbitals brings, so the crystal may be unstable against one.", "The hull is built from a list of measured and predicted phases of these elements, in the same method. Most of those were relaxed by a learned potential and then loosely by DFT, which in a few left the potential's cell as it was.", "In our tests the cohesive energies of 22 transition metals missed by 0.4 eV per atom on average, and a compound carries its elements' errors in proportion.", "The states at the Fermi level are averaged over about 0.1 eV.", "A label such as Co1 counts that element's sites, in the structure's order.", "The formation energy is relative to ferromagnetic bcc Fe, ferromagnetic fcc Co (lower in r²SCAN than its usual form) and diamond Si.", "Our list of phases has no other structure of this formula, so none was compared.", "r²SCAN puts the magnetic metals Cr, Fe and Co too low in energy beside many of their compounds, so one that has been made can seem unstable, most of all where that element is among its competing phases. In our tests, the formation energies of CoSb, Co₂P, Zr₂Co, HfCo₂, FeGe, FeSi and Cr₃Si lay about 0.1 to 0.2 eV per atom above measured ones, but those of Pt's alloys with Cr or Fe (CrPt₃, FePt, FePt₃ and Fe₃Pt) lay about as far below.", "r²SCAN can give a metal moments that are too large, or that the real one lacks, and can choose the wrong order."], "structure": {"cell": {"a": 3.97, "b": 11.923, "c": 2.83}, "sites": [["Fe", "4i", 0, 0.3337, 0], ["Co", "2c", 0.5, 0, 0.5], ["Co", "4j", 0, 0.1653, 0.5], ["Si", "2a", 0, 0, 0]], "relaxed_in": "r²SCAN", "before_relaxation": {"source": "a calculated one from the Alexandria database", "space_group": "Cmmm", "cell": {"a": 3.972, "b": 11.972, "c": 2.837}, "sites": [["Fe", "4i", 0, 0.3311, 0], ["Co", "2c", 0.5, 0, 0.5], ["Co", "4j", 0, 0.1619, 0.5], ["Si", "2a", 0, 0, 0]]}}, "values": {"formation_energy_eV_per_atom": -0.307, "energy_above_hull_meV_per_atom": 43, "cohesive_energy_eV_per_atom": 5.0, "band_gap_eV": 0.0, "states_at_fermi_level_per_eV_per_atom": 0.29, "unenhanced_sommerfeld_coefficient_mJ_per_K2_per_mol_of_atoms": 0.67, "density_g_per_cm3": 7.85, "volume_Å3_per_atom": 11.16, "magnetic_order": "ferromagnetic", "kind_of_order_is_decided_in_this_method": true, "net_moment_μB_per_formula_unit": 10.71, "dimensions_of_bonding": 3, "is_polar": false, "nearest_neighbours_Å": {"Co–Si": 2.43, "Fe–Co": 2.44}, "neighbours": {"Fe": "8 Co (6 at 2.44 and 2 at 2.46 Å), 2 Si at 2.81 Å and 4 Fe (2 at 2.82 and 2 at 2.83 Å)", "Co1": "4 Fe at 2.44 Å, 4 Si at 2.44 Å and 6 Co (4 at 2.80 and 2 at 2.83 Å)", "Co2": "2 Si at 2.43 Å, 6 Fe (4 at 2.44 and 2 at 2.46 Å) and 6 Co (2 at 2.80 and 4 at 2.83 Å)", "Si": "8 Co (4 at 2.43 and 4 at 2.44 Å), 4 Fe at 2.81 Å and 2 Si at 2.83 Å"}, "lowest_mixture_of_other_formulas": [{"formula": "Co2FeSi", "space_group": "Fm-3m", "share_of_atoms": 0.667, "formation_energy_eV_per_atom": -0.416, "structure_is_from": "the Materials Project"}, {"formula": "FeCo", "space_group": "Pm-3m", "share_of_atoms": 0.333, "formation_energy_eV_per_atom": -0.219, "structure_is_from": "the Materials Project"}], "energy_above_that_mixture_meV_per_atom": 43}, "notes_on_the_results": {"notes": ["The relaxed crystal is itself among the listed phases, one from Alexandria."]}, "run_times": {"relaxation_and_ground_state": ["The learned potential PET-OMat, first guess at the structure, which DFT may not use (6 atoms): 7 s on 4 vCPUs (Intel Xeon).", "r²SCAN single point, 8 runs: from 4 s (6 atoms, 128 k-points, spin-polarised) to 22 s (12 atoms, 320 k-points, spin-polarised, light settings) on 4 vCPUs, summing to 98 s.", "r²SCAN single point, 8 runs (spin-polarised): from 8 s (6 atoms, 1,296 k-points) to 35 s (24 atoms, 360 k-points) on 16 vCPUs, summing to 2.3 min.", "r²SCAN single point (12 atoms, 672 k-points, spin-polarised): 3 s on one H100 GPU.", "r²SCAN relaxation, 4 runs (spin-polarised): from 9 s (6 atoms, 560 k-points, 6 steps) to 28 s (24 atoms, 168 k-points, 8 steps) on 16 vCPUs, summing to 83 s.", "r²SCAN single point, 11 runs (spin-polarised, light settings): from 16 s (12 atoms, 320 k-points) to 3.0 min (12 atoms, 378 k-points) on 16 vCPUs, summing to 16 min.", "r²SCAN single point, 5 runs (spin-polarised, light settings): from 39 s (12 atoms, 320 k-points) to 7.6 min (6 atoms, 640 k-points) on 4 vCPUs, summing to 17 min.", "r²SCAN single point, with its SCF unconverged, 3 runs (12 atoms, 320 k-points, spin-polarised, light settings): 3.5 to 7.3 min each on 4 vCPUs, summing to 18 min.", "r²SCAN single point with band energies (6 atoms, 1,296 k-points, bands at 489 k-points, spin-polarised): 17 s on 16 vCPUs (Intel Xeon).", "Together these used 7.6 vCPU-hours and 3 s of an H100."]}}